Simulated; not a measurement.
{"formula": "PdGa5", "space_group": "I4/mcm", "property": "shifts of the vibrations at Γ with pressure", "method": {"name": "harmonic modes at Γ, from force constants by perturbation theory in r²SCAN, in cells with 2% less and more volume, with the shape and atoms relaxed", "program": "The DFT code, with our own scripts for the modes and their slopes", "known_error": "In our only test on a metal, Sb, the slope was nearly twice the measured one, while in 14 insulators without moments, half of 62 measured slopes, all under 10 cm⁻¹ per GPa, were met within 0.4."}, "notes": ["A Grüneisen parameter is −d ln ν/d ln V, and a slope is that times the frequency over the bulk modulus, both at zero pressure and 0 K.", "Under 50 cm⁻¹ neither a Grüneisen parameter nor a slope counts as a value, since a small error in the forces can change them much.", "In our tests, two codes' Grüneisen parameters differed by up to 0.15 for lines above 170 cm⁻¹, and mostly by up to 0.4 for those from 90 to 150, and none under 90 was compared. For a line near 90 cm⁻¹ that pressure softens fast, they were −5.9 and −4.4.", "In our tests on 20 non-magnetic metals in r²SCAN, 1.5 times the k-points along each axis changed the highest line's Grüneisen parameter by 3% or less in 18, and by 10 and 14% in the other two.", "The k-points can move a metal's low modes far: in our tests a denser mesh raised one by half in one metal, and made a large imaginary one real in another."], "caution": "Some of these results are doubtful; see the notes after them.", "values": {"highest_mode_slope_cm-1_per_GPa": 4.4, "highest_mode_gruneisen_parameter": 1.39, "least_gruneisen_parameter_of_modes_from_50_cm-1": -0.1, "modes": [{"frequency_cm-1": 40, "symmetry": "Eu", "allowed_in": "infrared", "gruneisen_parameter": null, "slope_cm-1_per_GPa": null, "kinetic_energy_and_motion": "Ga 76%, Pd 24%"}, {"frequency_cm-1": 60, "symmetry": "Eu", "allowed_in": "infrared", "gruneisen_parameter": 1.6, "slope_cm-1_per_GPa": 1.1, "kinetic_energy_and_motion": "Ga 100%"}, {"frequency_cm-1": 79, "symmetry": "Eg", "allowed_in": "Raman", "gruneisen_parameter": 0.9, "slope_cm-1_per_GPa": 0.9, "kinetic_energy_and_motion": "Ga 100%"}, {"frequency_cm-1": 83, "symmetry": "B1u", "allowed_in": "neither Raman nor infrared", "gruneisen_parameter": 2.8, "slope_cm-1_per_GPa": 2.8, "kinetic_energy_and_motion": "Ga 100%"}, {"frequency_cm-1": 87, "symmetry": "Eg", "allowed_in": "Raman", "gruneisen_parameter": -0.1, "slope_cm-1_per_GPa": -0.1, "kinetic_energy_and_motion": "Ga 76%, Pd 24%"}, {"frequency_cm-1": 96, "symmetry": "A2u", "allowed_in": "infrared", "gruneisen_parameter": 2.4, "slope_cm-1_per_GPa": 2.8, "kinetic_energy_and_motion": "Ga 58%, Pd 42%"}, {"frequency_cm-1": 97, "symmetry": "Eu", "allowed_in": "infrared", "gruneisen_parameter": 2.5, "slope_cm-1_per_GPa": 2.9, "kinetic_energy_and_motion": "Ga 78%, Pd 22%"}, {"frequency_cm-1": 115, "symmetry": "B2u", "allowed_in": "neither Raman nor infrared", "gruneisen_parameter": 2.4, "slope_cm-1_per_GPa": 3.4, "kinetic_energy_and_motion": "Ga 100%"}, {"frequency_cm-1": 118, "symmetry": "B2g", "allowed_in": "Raman", "gruneisen_parameter": 2.2, "slope_cm-1_per_GPa": 3.0, "kinetic_energy_and_motion": "Ga 100%"}, {"frequency_cm-1": 119, "symmetry": "Eg", "allowed_in": "Raman", "gruneisen_parameter": 2.1, "slope_cm-1_per_GPa": 3.1, "kinetic_energy_and_motion": "Ga 66%, Pd 34%"}, {"frequency_cm-1": 124, "symmetry": "A2g", "allowed_in": "neither Raman nor infrared", "gruneisen_parameter": 1.6, "slope_cm-1_per_GPa": 2.5, "kinetic_energy_and_motion": "Ga 75%, Pd 25%"}, {"frequency_cm-1": 132, "symmetry": "B1g", "allowed_in": "Raman", "gruneisen_parameter": 2.2, "slope_cm-1_per_GPa": 3.4, "kinetic_energy_and_motion": "Ga 100%"}, {"frequency_cm-1": 139, "symmetry": "A2u", "allowed_in": "infrared", "gruneisen_parameter": 2.4, "slope_cm-1_per_GPa": 4.1, "kinetic_energy_and_motion": "Ga 100%"}, {"frequency_cm-1": 144, "symmetry": "Eu", "allowed_in": "infrared", "gruneisen_parameter": 1.9, "slope_cm-1_per_GPa": 3.2, "kinetic_energy_and_motion": "Ga 96%"}, {"frequency_cm-1": 156, "symmetry": "A1u", "allowed_in": "neither Raman nor infrared", "gruneisen_parameter": 1.2, "slope_cm-1_per_GPa": 2.3, "kinetic_energy_and_motion": "Ga 100%"}, {"frequency_cm-1": 159, "symmetry": "Eg", "allowed_in": "Raman", "gruneisen_parameter": 2.4, "slope_cm-1_per_GPa": 4.5, "kinetic_energy_and_motion": "Ga 58%, Pd 42%"}, {"frequency_cm-1": 170, "symmetry": "A1g", "allowed_in": "Raman", "gruneisen_parameter": 2.18, "slope_cm-1_per_GPa": 4.5, "kinetic_energy_and_motion": "Ga 100%"}, {"frequency_cm-1": 175, "symmetry": "A2g", "allowed_in": "neither Raman nor infrared", "gruneisen_parameter": 1.93, "slope_cm-1_per_GPa": 4.0, "kinetic_energy_and_motion": "Pd 75%, Ga 25%"}, {"frequency_cm-1": 179, "symmetry": "B2g", "allowed_in": "Raman", "gruneisen_parameter": 1.8, "slope_cm-1_per_GPa": 3.9, "kinetic_energy_and_motion": "Ga 100%"}, {"frequency_cm-1": 179, "symmetry": "B1u", "allowed_in": "neither Raman nor infrared", "gruneisen_parameter": 1.6, "slope_cm-1_per_GPa": 3.4, "kinetic_energy_and_motion": "Ga 100%"}, {"frequency_cm-1": 181, "symmetry": "Eu", "allowed_in": "infrared", "gruneisen_parameter": 2.24, "slope_cm-1_per_GPa": 4.9, "kinetic_energy_and_motion": "Ga 74%, Pd 26%"}, {"frequency_cm-1": 186, "symmetry": "A1g", "allowed_in": "Raman", "gruneisen_parameter": 1.64, "slope_cm-1_per_GPa": 3.7, "kinetic_energy_and_motion": "Ga 100%"}, {"frequency_cm-1": 251, "symmetry": "A1u", "allowed_in": "neither Raman nor infrared", "gruneisen_parameter": 1.25, "slope_cm-1_per_GPa": 3.8, "kinetic_energy_and_motion": "Ga 100%"}, {"frequency_cm-1": 263, "symmetry": "A2u", "allowed_in": "infrared", "gruneisen_parameter": 1.39, "slope_cm-1_per_GPa": 4.4, "kinetic_energy_and_motion": "Ga 66%, Pd 34%"}], "bulk_modulus_GPa": 83, "percent_change_of_axes_for_1_percent_of_volume": {"a": 0.42, "c": 0.16}}, "structure": {"cell": {"a": 6.434, "c": 9.916}, "sites": [["Pd", "4a", 0, 0, 0.25], ["Ga", "4c", 0, 0, 0], ["Ga", "16l", 0.1453, 0.6453, 0.1395]], "relaxed_in": "r²SCAN", "starting_structure": "a measured one from the Crystallography Open Database"}, "ground_state": {"method": "r²SCAN", "program": "dft", "energy_above_hull_meV_per_atom": 12, "magnetic_order": "none"}, "notes_on_the_results": {"notes": ["If it's really a metal, free electrons largely hide the infrared lines.", "A separate calculation of its harmonic spectrum, by frozen waves, found no imaginary mode at its own wavevectors."]}, "run_times": {"this_property": ["r²SCAN relaxation in a fixed cell, 7 runs (12 atoms, 432 k-points): from 5 s (1 step) to 25 s (4 steps) on 16 vCPUs, summing to 1.7 min.", "r²SCAN DFPT Γ-point phonons with their ground state, 3 runs (12 atoms, 432 k-points): 21 to 27 min each on 16 vCPUs (Intel Xeon), summing to 72 min.", "Together these used 20 vCPU-hours."]}}